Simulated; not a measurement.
{"formula": "U2NpN6", "space_group": "C2/m", "property": "Bader charges", "method": {"name": "r²SCAN, with Bader's analysis of the density", "program": "our DFT code", "known_error": "In our tests on over 100 crystals, our DFT code's and VASP's mean charges of an element differed by 0.01 e in the median, and by about 0.3 e at most, in perchlorates, where our DFT code's match a calculation with all the electrons."}, "notes": ["A Bader charge is not an oxidation state: in a salt it's usually smaller, and in an alloy it also counts how the atoms share the space.", "Our own script averages the atoms' charges, and gives any maximum of the density on a bond between two like atoms of a non-metal or metalloid to those atoms.", "The values leave out spin–orbit coupling.", "The remaining notes are on the crystal's structure and ground state.", "A partly filled 5f shell has several states in r²SCAN, and a calculation can end in one that is up to 0.1 eV per atom above the lowest, with another gap and another ranking of the magnetic orders. An order of the 5f electrons can distort a crystal far more here than it really does: in our tests it strained a cubic one by 3.5%. In our tests against measurement, r²SCAN bound U₂N₃ too strongly, by 0.12 to 0.15 eV per atom, though it had UN's formation energy right.", "The ground state's moments on neptunium are the spins alone, without the orbital moments that spin–orbit coupling brings. The real moments on neptunium, and their order, may be quite different, or they may vanish.", "r²SCAN puts the filled 5f levels of neptunium too high and the empty ones too low, so the real gap may be much wider than r²SCAN's.", "The ground state's two gaps alone don't show whether spin–orbit coupling has inverted the bands.", "r²SCAN can choose the wrong magnetic order, or give one to a crystal that really has none."], "values": {"mean_charges_e": {"U": 2.59, "Np": 2.43, "N": -1.27}, "mean_basin_volumes_Å3": {"U": 14.2, "Np": 14.2, "N": 11.2}}, "structure": {"cell": {"a": 12.169, "b": 3.73, "c": 5.275, "beta": 113.74}, "sites": [["U", "4i", 0.3341, 0, 0.3379], ["Np", "2a", 0, 0, 0], ["N", "4i", 0.1612, 0, 0.9378], ["N", "4i", 0.1728, 0, 0.4506], ["N", "4i", 0.4922, 0, 0.7422]], "relaxed_in": "r²SCAN", "starting_structure": "a calculated one from the Alexandria database"}, "ground_state": {"method": "r²SCAN", "program": "our DFT code", "energy_above_hull_meV_per_atom": 59, "magnetic_order": "ferromagnetic"}, "notes_on_the_results": {"notes": ["The remaining notes are on the crystal's structure and ground state.", "The crystal's relaxation began in space group Immm with 9 atoms in the primitive cell, and didn't keep that symmetry."]}, "run_times": {"this_property": ["Our DFT code, r²SCAN single point with Bader charges (36 atoms, 256 k-points, spin-polarised): 5.4 min on 16 vCPUs (Intel Xeon)."]}}